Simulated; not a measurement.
{"property": "core-level binding energies and their shifts (XPS)", "surface": "bare C54-TiSi₂(001)", "species": "SiH3(NSi2H6) (trisilylamine), adsorbed whole. 1 of its Si is bonded to 1 Si and 1 Ti of the surface; 4 of its H are each bonded to 1 Ti of the surface. Within the slab 2 Si–Si and 2 Si–Ti bonds opened and 1 Si–Ti and 1 Si–Si bonds formed.", "structure_from": "r²SCAN+rVV10 in our DFT code relaxed it, after a search with a learned potential. It's the lowest structure found in which the adsorbate stays whole, but the search also met a lower product of a reaction. In that functional it lies at -1.73 eV from the clean slab and the free adsorbate.", "series": ["Core levels after adsorption of the monoaminosilanes on bare C54-TiSi₂(001), changing the amino group", "Core levels after adsorption of SiH3(NSi2H6) on bare silicides and aluminides, changing the compound"], "slab": "The slab was cut from the bulk crystal, with 4 atomic layers. The lowest 2 are held at the bulk's places. Here its cell has 32 Ti, 67 Si, 9 H and N in all, on 1.57 nm², which makes 0.64 of the added species per nm². This four-layer slab takes a slight (2×1) distortion, which is calculated and not a measured one. The clean face is metastable, as a rearranged form of a slab of 96 atoms lies about 1.1 eV lower in r²SCAN+rVV10.", "definition": "A binding energy is the energy that takes one electron out of that atom's core shell, with the other electrons relaxed and the nuclei held, as in the main line of an X-ray photoelectron spectrum (XPS). It counts from the Fermi level. For a shift from a gas, the clean face's work function is added. A shift is this line less the other, so that a positive one is a higher binding energy. Its initial-state part is the change in the depth of the shell's Kohn–Sham level without a hole, and its final-state part is the rest, which is negative where the hole is better screened. Satellites, multiplets and vibrations are left out.", "method": "Plane-wave PAW DFT in VASP 6.6.1, in r²SCAN, RPBE and PBEsol, all on that one structure, with a cutoff of 450 eV, real-space projectors, Gaussian smearing of 0.15 eV, a Γ-centred 3×3 mesh, and the Coulomb kernel cut off across the vacuum. The PAW files are Ti_sv, Si_GW, H and N_GW. Each energy is the difference of two self-consistent total energies, with and without the hole (ΔSCF). The hole is spherical and has no spin, and the rest of the core is frozen. The runs have no spin. The electron goes to the Fermi level. Our own classical correction, for a charge and its mirror image with the calculated dipole, takes out the repulsion of the hole's periodic images. Charges are Bader's, from critic2, and count the hole's own. They're only a rough guide to a shift, since a hole makes its atom's basin swell, and the border between two atoms of one element moves easily. So a species' gain of Bader electrons overstates what the hole draws from the slab, most of all where its atom is bonded to the surface. A bond here is a distance within about 0.4 Å of the sum of two covalent radii.", "scale": "The calculation gives only differences, so each functional is made to match one measured line of each element, which no shift depends on: Si 2p3/2 at 107.1 eV in SiH4 gas (our estimate from the 107.3 eV that Ozaki et al., 2016 give for Si 2p, which we take for the doublet's centre); N 1s at 405.52 eV in NH3 gas (as given by Jana and Herbert, 2023); Ti 2p3/2 at 453.8 eV from the Fermi level in titanium (as given by the X-Ray Data Booklet).", "known_errors": "Our lab check was on faces of metals, clean and with atoms or small molecules. r²SCAN missed 19 measured shifts of the substrate's own top atoms by 0.07 eV on average, or 20% of their mean size (RPBE by 0.06 eV and PBEsol by 0.06 eV), and by 0.1 at most, and had the right sign in 15 of the 15 of 0.2 eV or more. It missed 34 binding energies by 0.20 eV on average, or 0.05% (RPBE by 0.26 eV and PBEsol by 0.27 eV), and by 0.7 at most. In a change of those from one species or surface to another it missed by 0.29 eV, or 23% of the changes' mean size. That met our own marks. It had no case like this one, with such a species on this sort of substrate, so these values' errors may be larger. The scale of Ti is set in a metallic crystal, and carries over to other materials less well. On such scales r²SCAN's binding energies of gases were off from measurements by -0.1 to +0.1 eV for Sn, -1.2 to -0.3 eV for Ti, -1.1 to -0.3 eV for Cr, +0.3 to +0.4 eV for Fe and +0.2 to +0.9 eV for Co (at most 0.3%), and no other element was tested. A distance between such a line and another element's has that error too, and shifts between like compounds should be surer. On the molecules by which we chose the PAW files, r²SCAN's shifts differed on average from those of all-electron PySCF, whose whole core relaxes, by 0.18 eV for Si (7%; 6 molecules; 0.11 eV in the final-state part alone), 0.04 eV for N (1%; 8 molecules; 0.02 eV in the final-state part alone) and 0.09 eV for Ti (3%; 3 molecules; 0.10 eV in the final-state part alone). In tests on Al, Cu or Ru, a line moved by 0.02 eV on average and 0.07 at most with the holes twice as far apart, at the same coverage (6 holes, in PBEsol); by 0.01 eV on average and 0.02 at most with a finer k-mesh (6 holes, in PBEsol); by 0.04 eV on average and 0.14 at most with a cutoff of 600 eV and exact projectors (6 holes, in r²SCAN). At the top of a tall species the holes' distance moved one by 0.11 eV. No thicker slab of a metal was tested. No shift of a surface species from a free molecule was checked against measurements, and such a one also has the error of the face's vacuum level. The lines are for this coverage, and include the field of the species in the other cells. In three PBEsol tests outside metals, a quarter of the coverage moved a line by 0.14 to 0.37 eV, or 14 to 27% of the species' change to the vacuum level. A line also depends on its structure: bonds 0.02 Å shorter moved one molecule's Hf 4f by 0.22 eV.", "substrate": {"about": "Its own lines are of a hole in a supercell of 108 atoms of the bulk crystal, at the slab's calculated lattice. The scales' crystals have lattices of their own, so even a pure metal's line can differ a little from the one that sets its scale.", "binding_energy_eV": {"Ti 2p3/2": {"r²SCAN": 453.35, "RPBE": 453.39, "PBEsol": 453.36}, "Si 2p3/2": {"r²SCAN": 98.97, "RPBE": 99.08, "PBEsol": 99.16}}, "clean_face's_work_function_eV": {"r²SCAN": 3.76, "RPBE": 3.66, "PBEsol": 3.84}, "work_function_with_the_species_in_r²SCAN_eV": 3.87}, "lines": [{"line": "Si 2p3/2", "atom": "Si1", "which_is": "Si in SiH3(NSi2H6), bonded to 3 H and N, and to Si and Ti of the surface", "atoms_like_it_with_itself": 1, "bond_lengths_ang": {"H": [1.5, 1.67, 1.7], "N": [1.8], "surface Si": [2.46], "surface Ti": [2.63]}, "height_over_the_clean_face's_outermost_heavy_atom_ang": 1.7, "binding_energy_eV": {"r²SCAN": 100.6, "RPBE": 100.58, "PBEsol": 100.59}, "shifts": [{"from": "the substrate's own line", "eV": {"r²SCAN": 1.62, "RPBE": 1.5, "PBEsol": 1.43}, "initial-state_part_in_r²SCAN_eV": 1.02, "final-state_part_in_r²SCAN_eV": 0.6}, {"from": "free SiH3(NSi2H6)'s Si bonded to 3 H and N", "eV": {"r²SCAN": -2.8, "RPBE": -2.84, "PBEsol": -2.68}, "initial-state_part_in_r²SCAN_eV": 0.34, "final-state_part_in_r²SCAN_eV": -3.14}], "in_r²SCAN": {"bader_charge_without_and_with_the_hole_e": [2.0, 1.08], "species'_gain_of_bader_electrons_with_the_hole": 1.04, "correction_for_the_hole's_images_already_included_eV": 0.0}}, {"line": "N 1s", "atom": "N2", "which_is": "N in SiH3(NSi2H6), bonded to 3 Si", "atoms_like_it_with_itself": 1, "bond_lengths_ang": {"Si": [1.71, 1.72, 1.8]}, "height_over_the_clean_face's_outermost_heavy_atom_ang": 2.8, "binding_energy_eV": {"r²SCAN": 397.94, "RPBE": 397.9, "PBEsol": 398.03}, "shifts": [{"from": "free SiH3(NSi2H6)'s N bonded to 3 Si", "eV": {"r²SCAN": -2.17, "RPBE": -2.24, "PBEsol": -2.13}, "initial-state_part_in_r²SCAN_eV": 0.1, "final-state_part_in_r²SCAN_eV": -2.27}], "in_r²SCAN": {"bader_charge_without_and_with_the_hole_e": [-2.3, -1.75], "species'_gain_of_bader_electrons_with_the_hole": 0.6, "correction_for_the_hole's_images_already_included_eV": -0.03}}, {"line": "Si 2p3/2", "atom": "Si3", "which_is": "Si in SiH3(NSi2H6), bonded to 3 H and N", "atoms_like_it_with_itself": 2, "bond_lengths_ang": {"H": [1.48, 1.48, 1.54], "N": [1.72]}, "height_over_the_clean_face's_outermost_heavy_atom_ang": 3.1, "binding_energy_eV": {"r²SCAN": 101.45, "RPBE": 101.38, "PBEsol": 101.33}, "shifts": [{"from": "the substrate's own line", "eV": {"r²SCAN": 2.48, "RPBE": 2.3, "PBEsol": 2.17}, "initial-state_part_in_r²SCAN_eV": 1.07, "final-state_part_in_r²SCAN_eV": 1.41}, {"from": "free SiH3(NSi2H6)'s Si bonded to 3 H and N", "eV": {"r²SCAN": -1.94, "RPBE": -2.04, "PBEsol": -1.93}, "initial-state_part_in_r²SCAN_eV": 0.39, "final-state_part_in_r²SCAN_eV": -2.33}], "in_r²SCAN": {"bader_charge_without_and_with_the_hole_e": [2.72, 1.93], "species'_gain_of_bader_electrons_with_the_hole": 0.61, "correction_for_the_hole's_images_already_included_eV": -0.03}}, {"line": "Ti 2p3/2", "atom": "Ti4", "which_is": "surface Ti bonded to H and 8 Si, and to Si of the species", "atoms_like_it_with_itself": 1, "bond_lengths_ang": {"H": [1.88], "Si": "2.56 to 2.93", "species Si": [2.63]}, "height_over_the_clean_face's_outermost_heavy_atom_ang": 0.0, "binding_energy_eV": {"r²SCAN": 453.83, "RPBE": 453.83, "PBEsol": 453.79}, "shifts": [{"from": "the substrate's own line", "eV": {"r²SCAN": 0.48, "RPBE": 0.44, "PBEsol": 0.43}, "initial-state_part_in_r²SCAN_eV": 0.78, "final-state_part_in_r²SCAN_eV": -0.3}], "in_r²SCAN": {"bader_charge_without_and_with_the_hole_e": [1.29, 0.88], "correction_for_the_hole's_images_already_included_eV": 0.0}}, {"line": "Si 2p3/2", "atom": "Si5", "which_is": "surface Si bonded to 2 Si and 4 Ti, and to Si of the species", "atoms_like_it_with_itself": 1, "bond_lengths_ang": {"Si": [2.35, 2.61], "Ti": [2.5, 2.68, 2.68, 2.74], "species Si": [2.46]}, "height_over_the_clean_face's_outermost_heavy_atom_ang": -0.2, "binding_energy_eV": {"r²SCAN": 98.94, "RPBE": 99.06, "PBEsol": 99.17}, "shifts": [{"from": "the substrate's own line", "eV": {"r²SCAN": -0.03, "RPBE": -0.02, "PBEsol": 0.01}, "initial-state_part_in_r²SCAN_eV": 0.09, "final-state_part_in_r²SCAN_eV": -0.12}], "in_r²SCAN": {"bader_charge_without_and_with_the_hole_e": [-0.61, -1.3], "correction_for_the_hole's_images_already_included_eV": 0.0}}, {"line": "Ti 2p3/2", "atom": "Ti6", "which_is": "surface Ti bonded to 2 H and 7 Si", "atoms_like_it_with_itself": 1, "bond_lengths_ang": {"H": [1.89, 2.01], "Si": "2.58 to 2.88"}, "height_over_the_clean_face's_outermost_heavy_atom_ang": 0.0, "binding_energy_eV": {"r²SCAN": 453.96, "RPBE": 453.96, "PBEsol": 453.92}, "shifts": [{"from": "the substrate's own line", "eV": {"r²SCAN": 0.6, "RPBE": 0.56, "PBEsol": 0.56}, "initial-state_part_in_r²SCAN_eV": 0.97, "final-state_part_in_r²SCAN_eV": -0.37}], "in_r²SCAN": {"bader_charge_without_and_with_the_hole_e": [1.3, 0.9], "correction_for_the_hole's_images_already_included_eV": 0.0}}, {"line": "Ti 2p3/2", "atom": "Ti7", "which_is": "surface Ti bonded to H and 8 Si", "atoms_like_it_with_itself": 1, "bond_lengths_ang": {"H": [2.05], "Si": "2.56 to 2.79"}, "height_over_the_clean_face's_outermost_heavy_atom_ang": 0.0, "binding_energy_eV": {"r²SCAN": 453.68, "RPBE": 453.69, "PBEsol": 453.66}, "shifts": [{"from": "the substrate's own line", "eV": {"r²SCAN": 0.32, "RPBE": 0.3, "PBEsol": 0.3}, "initial-state_part_in_r²SCAN_eV": 0.59, "final-state_part_in_r²SCAN_eV": -0.27}], "in_r²SCAN": {"bader_charge_without_and_with_the_hole_e": [1.23, 0.83], "correction_for_the_hole's_images_already_included_eV": 0.0}}], "agreement_of_the_functionals": {"shifts_whose_sign_they_agree_on": 8, "shifts_whose_sign_they_disagree_on": 0, "other_shifts_within_0.1_eV_of_zero_in_one_or_more": 1, "their_mean_span": "0.12 eV, or 8% of the shifts' mean size"}, "clean_face's_top_atoms'_binding_energies_in_r²SCAN_eV": ["Si bonded to 2 Si and 4 Ti, 0.1 Å deep: 99.04", "Ti bonded to 8 Si, 0.1 Å deep: 453.74", "Ti bonded to 10 Si, 2.2 Å deep: 453.35", "Ti bonded to 10 Si, 2.1 Å deep: 453.68", "Si bonded to 2 Si and 5 Ti, 2.2 Å deep: 99.11"], "structure": {"about": "In Å, with z along the outward normal. The atoms with lines are numbered, and the rest of the species and the slab's nearest atoms follow.", "cell_ang": [[12.547, 0.0, 0.0], [-1.763, 12.492, 0.0], [0.0, 0.0, 21.0]], "atoms": ["Si1 0.00 0.00 0.00", "N2 1.33 0.45 1.13", "Si3 1.28 2.15 1.41", "Ti4 -0.10 -2.05 -1.64", "Si5 1.54 0.13 -1.92", "Ti6 0.72 2.67 -1.64", "Ti7 4.11 -0.60 -1.74", "Si 2.72 -0.51 1.40", "H 3.50 0.03 2.54", "H 3.75 -0.48 0.27", "H 2.39 -1.94 1.59", "H 0.14 -1.66 0.18", "H -1.25 0.14 0.82", "H -0.25 1.63 -0.41", "H 2.44 2.55 2.24", "H 1.51 3.03 0.17", "H 0.01 2.59 2.02", "Si 1.03 1.34 -3.87", "Ti 1.99 -1.36 -3.87", "Si -2.04 -0.44 -2.02", "Si 5.06 -2.98 -1.79", "Si 3.76 0.73 -3.91", "Si 0.17 3.91 -3.83", "Si 4.72 -1.87 -3.90", "Si -0.62 -0.89 -3.91", "Si 3.45 1.91 -1.83", "Si 5.89 1.30 -1.69", "Si 0.23 -3.48 -3.82", "Si 2.41 4.77 -1.78", "Si 2.52 -2.83 -1.81", "Si -1.67 -4.32 -1.74", "Si -0.17 5.28 -1.73", "Si 6.87 -1.01 -1.64", "Si -2.11 3.21 -1.80", "Si -2.80 -2.44 -1.00", "Si 0.80 -4.84 -1.66", "Ti 2.89 3.34 -3.87", "Ti 6.47 0.21 -3.91", "Ti -2.50 -2.87 -3.77", "Ti -1.61 1.79 -3.83"]}, "run_times": ["the ground state of a slab in VASP, in PBEsol and then RPBE and then r²SCAN (109 atoms): 1,841 s on 16 vCPUs (Intel Xeon).", "a core hole of a slab in VASP, in PBEsol and then RPBE and then r²SCAN, 7 runs (109 atoms): 3,520 to 7,127 s each on 16 vCPUs (AMD EPYC, Intel Xeon)."]}